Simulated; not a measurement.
{"formula": "Ni2CrSe6", "space_group": "C2/m", "property": "one free layer's structure and bands, and the energy to peel it off the crystal", "method": {"name": "r²SCAN+rVV10", "program": "dft", "known_error": "Layers with moments or a Hubbard U are all but untested against measurement, and in our tests of r²SCAN+rVV10 on others its exfoliation energies lay within the wide scatter of measurements for three crystals and 35% under the one measurement for a fourth, and of gapless layers only graphene has been compared, whose work function it put 0.3 eV too low."}, "notes": ["Energies are for each Å² that the layer has in the crystal.", "The layer's values leave out spin–orbit coupling.", "The free layer keeps the order of spins that it has within the crystal, and no other was tried.", "r²SCAN can give a metal moments that the real one lacks, so the layer's may be false, and so may the bands that it has with them.", "The shortest contact between the crystal's layers is Se–Se.", "The layer was relaxed with about 14 Å of vacuum between its images, keeping its symmetry, and wasn't tested for distortions or unstable vibrations. Its cell is converged to about 0.3% by its stress, with any steps made between relaxations in fixed cells.", "The space group and the ground state are the bulk crystal's, as are the sizes of the errors in the later notes, though their warnings about the method hold for the layer too.", "The remaining notes are on the crystal's structure and ground state.", "Without a U, r²SCAN+rVV10 can turn an insulating sulfide or selenide with moments into a metal, as r²SCAN did GaV₄S₈ in our tests, though most such metals had no gap in HSE06 either.", "r²SCAN+rVV10 can give a metal moments that are too large, or that the real one lacks, and can choose the wrong order."], "caution": "Some of these results are doubtful; see the notes after them.", "values": {"exfoliation_energy_meV_per_Å2": 23.5, "exfoliation_energy_meV_per_atom": 83, "exfoliation_energy_from_a_better_stacking_meV_per_Å2": 26.2, "layer_band_gap_eV": 0.0, "layer_states_at_fermi_level_per_eV_per_atom": 0.19, "layer_work_function_eV": 5.6, "layer_magnetic_order": "ferromagnetic", "layer_net_moment_μB_per_formula_unit": 2.71, "layer_thickness_between_outermost_nuclei_Å": 2.93, "layer_strain_when_freed_percent": {"least": -2.0, "greatest": -1.9}, "layer_spacing_in_the_crystal_Å": 5.64, "shortest_contact_between_layers_Å": 3.46}, "structure": {"free_layer": {"layer_group_in_its_standard_setting": "c2/m11", "cell": {"a": 3.442, "b": 9.025, "gamma": 100.99}, "columns": ["element", "x", "y", "height_Å", "moment_within_its_sphere_μB"], "atoms": [["Ni", 0.6661, 0.3322, -0.009, 0.07], ["Ni", 0.3339, 0.6678, 0.009, 0.07], ["Cr", 0.0, 0.0, 0.0, 2.72], ["Se", 0.4405, 0.881, -1.464, -0.1], ["Se", 0.1164, 0.2328, -1.398, -0.06], ["Se", 0.7792, 0.5583, -1.27, 0.01], ["Se", 0.2208, 0.4417, 1.27, 0.01], ["Se", 0.8836, 0.7672, 1.398, -0.06], ["Se", 0.5595, 0.119, 1.464, -0.1]], "relaxed_in": "r²SCAN+rVV10"}, "bulk_crystal": {"cell": {"a": 11.402, "b": 3.51, "c": 11.39, "beta": 128.36}, "sites": [["Ni", "4i", 0.3325, 0, 0.6661], ["Cr", "2a", 0, 0, 0], ["Se", "4i", 0.1014, 0, 0.4212], ["Se", "4i", 0.2464, 0, 0.2555], ["Se", "4i", 0.4233, 0, 0.0955]], "relaxed_in": "r²SCAN+rVV10", "starting_structure": "a calculated one from the Alexandria database"}}, "ground_state": {"method": "r²SCAN+rVV10", "program": "dft", "energy_above_hull_meV_per_atom": 39, "magnetic_order": "ferromagnetic", "kind_of_order_is_decided_in_this_method": false}, "notes_on_the_results": {"notes": ["By an estimate from runs of rigid layers, the crystal would gain 2.8 meV/Å² by sliding its layers to another stacking.", "The remaining notes are on the crystal's structure and ground state.", "The magnetic order is undecided, since the lowest states are too close to rank with confidence."]}, "run_times": {"this_property": ["r²SCAN+rVV10 single point, 11 runs (9 atoms, spin-polarised): from 22 s (96 k-points, cell with vacuum) to 85 s (1,152 k-points) on 16 vCPUs, summing to 11 min.", "r²SCAN+rVV10 relaxation in a fixed cell, 5 runs (9 atoms, 96 k-points, spin-polarised, cell with vacuum): from 30 s to 38 s (both of those: 4 steps) on 16 vCPUs (AMD EPYC), summing to 2.8 min.", "r²SCAN+rVV10 single point with band energies (9 atoms, 96 k-points, bands at 157 k-points, spin-polarised, cell with vacuum): 48 s on 16 vCPUs (AMD EPYC).", "Together these used 4.0 vCPU-hours."]}}